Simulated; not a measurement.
{"formula": "AgAu6Ga2", "space_group": "Amm2", "property": "optical response and colour of a metal", "method": {"name": "r²SCAN", "program": "dft", "known_error": "In our tests on 21 metals, its reflectance near 633 nm missed the measured one by 4 percentage points in the median, but by 19 to 28 in copper, TiN and AuAl₂, and in an earlier test by 38 in VN."}, "notes": ["The spectrum is that of independent particles, without local fields or spin–orbit coupling. The free electrons' damping isn't calculated, but taken as 0.1 eV. The transitions between bands are smeared by 0.1 eV, and their lifetimes, which would smooth peaks and dips, are left out.", "A reflectance is a flat surface's at normal incidence, and the colour is that of its mirror reflection in daylight. They and ε are means over polarisations. The film is free-standing and has that mean ε, and the sunlight is AM1.5G. The sphere is far smaller than the wavelength, and a value for a range is a mean over photon energy.", "r²SCAN puts the filled d bands of Au too high, so any transitions from them begin too low, in a true metal by some tenths of an eV.", "The lowest plasmon is taken as the first energy at which ε₁ rises through zero with an ε₂ under 2, or under 5 if that zero is sharp."], "structure": {"cell": {"a": 2.978, "b": 11.921, "c": 8.859}, "sites": [["Ag", "2a", 0, 0, 0], ["Au", "2a", 0, 0, 0.4469], ["Au", "2b", 0.5, 0, 0.7217], ["Au", "4d", 0, 0.1956, 0.8339], ["Au", "4e", 0.5, 0.1219, 0.2135], ["Ga", "4e", 0.5, 0.1928, 0.5435]], "relaxed_in": "r²SCAN", "starting_structure": "a calculated one from the Alexandria database"}, "values": {"unscreened_plasma_energy_of_free_electrons_eV": 5.97, "least_unscreened_plasma_energy_over_polarisations_eV": 5.73, "polarisation_of_plasmon_and_onset": "none, as they are those of the mean ε", "lowest_plasmon_eV": null, "interband_onset_eV": null, "reflectance_percent": {"450 nm": 65, "550 nm": 73, "633 nm": 76, "650 nm": 76}, "permittivity_at_633_nm": {"ε1": -18, "ε2": 17}, "interband_ε2": {"0.5 eV": 87, "0.75 eV": 72, "1 eV": 47, "1.25 eV": 42, "1.5 eV": 37, "2 eV": 16, "3 eV": 8.0, "5 eV": 5.2}, "plasmonic_quality_−ε1/ε2_at_633_nm": 1.1, "colour_CIELAB": {"L*": 88, "a*": -1, "b*": 6, "C*": 6}, "sunlight_absorbed_by_an_opaque_piece_percent": 25, "daylight_through_a_10_nm_film_percent": 24, "width_of_hyperbolic_range_eV": 0.0, "absorption_of_a_small_sphere_in_water_um2_per_um3": {"400 to 700 nm": 18, "700 to 1350 nm": 2.7}, "mean_interband_ε2_from_800_to_2500_nm": 54}, "ground_state": {"method": "r²SCAN", "program": "dft", "energy_above_hull_meV_per_atom": 85, "magnetic_order": "none"}, "notes_on_the_results": {"notes": ["The free electrons' plasma energy is 5.97 eV (6.0 along a, 5.7 along b and 6.2 along c). The mean ε₁ first rises through zero at 10.42 eV, but with an ε₂ of 2.1 that is too damped to count as a plasmon. With such a loss a zero counts only if its width is under a fifth of its energy, and this one's width is more than that energy. The mean ε has no plasmon up to 22 eV.", "The mean ε₂ of the transitions between bands is already over 1 at 0.3 eV, the lowest energy that is looked at, so no onset is given.", "At 633 nm, depending on the polarisation, it reflects 77% along a, 72% along b and 78% along c, a contrast of 6 points.", "The absorption of a small sphere of it in water has no strong, clear peak between 0.5 and 5 eV, but rises to 80 μm² per μm³ by 5 eV. The sphere's plasmon needs ε₁ near −3.5 and a small ε₂."]}, "run_times": {"this_property": ["r²SCAN single point with independent-particle optics (9 atoms, 384 k-points, 192-point k-mesh for the optics, 128 bands, k·p interpolation between the k-points): 3.6 min on 4 vCPUs (Intel Xeon)."]}}